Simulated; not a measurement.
{"material": "amorphous Ge₃₁As₉Se₆₀", "family": "chalcogenide glasses", "design": {"Ge": 31, "As": 9, "Sb": 0, "Si": 0, "Ga": 0, "chalcogens": {"Se": 100}}, "nominal_atomic_percent": {"Ge": 31, "As": 9, "Se": 60.0}, "method": "A learned potential (a NEP fitted to r²SCAN-D3) cooled 16 melts of about 400 atoms from 1400 K at 0.5 K/ps in LAMMPS. The melts were cooled under 0.1 GPa, which was then released. The densities and neighbours are the potential's, at 300 K, over the 16 that stayed amorphous. The mean coordination counts an atom's neighbours, which lie within 1.18 times the sum of the covalent radii. The neighbours are counted in the same way. The rest are means over small cells, which the potential quenched faster. r²SCAN-D3 in the DFT code relaxed the atoms without spin, in a cell whose volume the potential had set, and HSE06 was run on the result. A gap lies between a cell's highest filled and lowest empty levels at Γ. The gap without tail states leaves about four orbitals per hundred atoms out of each band. The formation energy is from the elements' crystals, with no correction. The quench is many orders of magnitude faster than any real melt's, and the glass has no hydrogen or pores, so a deposited film may be denser or lighter. This composition may crystallise or unmix when it is really melted. In tests r²SCAN-D3 lowered the potential's resting cells by 20 to 75 meV/atom, so the potential's structures are approximate.", "check_against_measurements": {"summary": "This method's density was compared with 44 bulk chalcogenide glasses. It was 5% low on average and 12% low at worst, and a change between any two was off by 4.4% (root mean square). Between like glasses of one series it did no better than keeping the volume of an atom constant. The error follows the composition, for a reason that is unchecked. Ge–As–Se glasses with at most 25% Ge and at least 60% Se were 6 to 10% too light and GeS₂ 12%, while selenides with 33 to 40% Ge were within 2%, glasses with Ga within about 3%, and tellurides 0 to 5% too light. The number density is the same quantity over the known mean mass, so it has the same errors. No deposited film was compared, and nor was any gap, formation energy or coordination number.", "properties": {"density": {"bar": "met", "least_change_taken_as_resolved": "13%"}, "number density": {"bar": "met", "least_change_taken_as_resolved": "13%"}}}, "density_g_per_cm3": {"mean": 4.189, "standard_error": 0.015}, "atoms_per_nm3": {"mean": 32.918, "standard_error": 0.118}, "mean_coordination": {"mean": 2.719, "standard_error": 0.004}, "formation_energy_ev_per_atom": {"mean": -0.151, "standard_error": 0.002}, "r2scan_gap_ev": {"mean": 1.009, "standard_error": 0.092}, "r2scan_gap_without_tail_states_ev": {"mean": 1.633, "standard_error": 0.038}, "hse06_gap_ev": {"mean": 1.439, "standard_error": 0.101}, "hse06_gap_without_tail_states_ev": {"mean": 2.139, "standard_error": 0.04}, "each_glass_density_g_per_cm3": [4.247, 4.162, 4.204, 4.248, 4.075, 4.133, 4.107, 4.143, 4.265, 4.175, 4.198, 4.169, 4.196, 4.214, 4.31, 4.182], "neighbours": {"As": {"As": {"number": 0.455, "distance_angstrom": 2.53}, "Ge": {"number": 0.606, "distance_angstrom": 2.497}, "Se": {"number": 1.936, "distance_angstrom": 2.444}}, "Ge": {"As": {"number": 0.176, "distance_angstrom": 2.497}, "Ge": {"number": 0.134, "distance_angstrom": 2.537}, "Se": {"number": 3.51, "distance_angstrom": 2.42}}, "Se": {"As": {"number": 0.29, "distance_angstrom": 2.444}, "Ge": {"number": 1.813, "distance_angstrom": 2.42}, "Se": {"number": 0.006, "distance_angstrom": 2.39}}}, "small_cells": {"asked": 6, "relaxed": 6, "with_hse06": 6, "whose_relaxation_ended_early": 0, "with_crystalline_order": 0}, "run_times": ["a learned potential's quench at 0.5 K/ps in LAMMPS, 4 melts to a run, 4 runs (400 atoms): 6,231 to 6,327 s each on 4 vCPUs (AMD EPYC).", "a learned potential's quench of 6 small cells in LAMMPS (82 atoms): 485 s on 4 vCPUs (AMD EPYC).", "r²SCAN-D3 relaxation, 6 runs (79 to 82 atoms): 172 to 414 s each on 16 vCPUs (AMD EPYC, Intel Xeon).", "r²SCAN-D3 single point, 6 runs (79 to 82 atoms): 9 to 22 s each on 16 vCPUs (AMD EPYC, Intel Xeon).", "HSE06 single point, 6 runs (79 to 82 atoms): 30 to 63 s each on 16 vCPUs (AMD EPYC)."]}